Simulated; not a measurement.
{"formula": "Cs3ZnH5", "space_group": "I4/mcm", "property": "point defect", "of": {"defect": "interstitial Cu"}, "method": {"name": "r²SCAN supercell at one k-point, searched from several starting structures in PBEsol, corrected for its size, and set against HSE06's band edges", "program": "VASP 6.6.1, with our DFT code for the band edges and the permittivity, and pydefect 0.10.1 for the correction", "known_error": "Twenty-nine levels of Ti to Cu, nearly all in tetrahedral semiconductors, were 0.2 eV from measured ones on average, but both in gaps of over 3.5 eV were 0.8 too high; formation energies were 0.5 eV off for Schottky and Frenkel pairs, nearly all in halides, and a like calculation of neutral oxygen vacancies was 0.8 eV off."}, "notes": ["Charges from +3 to −1 were calculated, in a supercell of 72 atoms whose images lie 11.7 Å apart. There, at one mean-value k-point, away from Γ, VASP relaxed 14 defect structures with PBEsol, and then, with r²SCAN, the best at each charge that the defect held. A relaxation stops, often at its first step in the second functional, once it is predicted to gain under 4 meV more in the first or 8 meV in the second, and that gain is counted. One that runs out of steps may have up to 50 meV left. The size correction (after Kumagai and Oba) uses a static permittivity of 8.0 to 8.6 by axis.", "Where Cu has a partly filled d or f shell, its levels are less sure, since r²SCAN misplaces such a shell.", "The remaining notes are on the crystal's structure and ground state.", "The gap in r²SCAN is typically 20 to 30% too narrow, by our tests."], "caution": "Some of these results are doubtful; see the notes after them.", "structure": {"cell": {"a": 8.246, "c": 12.206}, "sites": [["Cs", "4a", 0, 0, 0.25], ["Cs", "8h", 0.1781, 0.6781, 0], ["Zn", "4b", 0, 0.5, 0.25], ["H", "4c", 0, 0, 0], ["H", "16l", 0.1149, 0.6149, 0.3297]], "relaxed_in": "r²SCAN", "starting_structure": "a calculated one from the Materials Project"}, "values": {"host_band_gap_eV": 3.71, "stable_charges": [1, 0, -1], "transition_levels": [{"charges": "+1/0", "above_valence_band_eV": 2.86, "below_conduction_band_eV": 0.85}, {"charges": "0/-1", "above_valence_band_eV": 3.2, "below_conduction_band_eV": 0.5}], "formation_energy_with_fermi_level_at_valence_band_top_eV": {"+2": 0.17, "+1": -0.46, "0": 2.4, "-1": 5.6}, "formation_energy_with_fermi_level_in_mid_gap_eV": 1.39, "growth_for_these_energies": {"favours_the_defect": "most", "chemical_potentials_from_elements_at_0_K_eV": {"Cu": 0.0}, "in_equilibrium_with": ["elemental Cu"]}, "unpaired_electrons": {"+1": 0, "0": 1, "-1": 0}, "capture_of_a_carrier": {"charge_before": 0, "captures": "hole", "zero_phonon_line_eV": 2.86, "relaxation_energy_eV": 1.41, "mean_phonon_energy_meV": 60, "huang_rhys_factor": null, "classical_barrier_to_nonradiative_capture_eV": 0.37, "emission_peak_if_radiative_eV": 1.45, "emission_width_at_300_K_eV": 0.75}}, "ground_state": {"method": "r²SCAN", "program": "our DFT code", "energy_above_hull_meV_per_atom": 0, "magnetic_order": "none"}, "notes_on_the_results": {"notes": ["Aligned by the mean electrostatic potential, HSE06's valence-band top lies 0.46 eV below r²SCAN's, and its conduction-band bottom 0.15 eV above r²SCAN's, whose gap is 3.10 eV with the supercell's settings. Unless it is said below, a deep level stays put while those edges move, so its depth changes by that edge's shift.", "At a charge of +1, it has 3 H at 1.57 to 1.74 Å, and one H atom has moved 1.3 Å towards it. At a charge of 0, with one unpaired electron and 50% of the atoms' spin on one Zn, it has 3 H at 1.55 to 1.64 Å, and 2 H atoms have moved 1.1 to 1.4 Å off their sites. At a charge of −1, it has 1 H at 1.80 Å, and one Cs atom has moved 0.8 Å away from it.", "At a charge of 0 the defect can capture a hole from the valence-band top, which frees 2.86 eV. The atoms then move, by 11.0 amu^½ Å in mass-weighted distance, and give 1.41 eV to phonons, so the emission peaks at 1.45 eV. Of that relaxation, 0.30 eV is the correction for the cell's size, mostly for the ions' polarisation beyond it. The motion and its forces are only those within the cell. By the forces that set off that motion, the phonons' mean energy is 60 meV, and so the Huang–Rhys factor is 24. That makes the band 0.68 eV wide at half its height in the cold, and 0.75 eV at 300 K. The two states' parabolas cross 0.37 eV up, which is the classical barrier to capture without light. Any error in HSE06's gap passes into these energies. Stiff modes rule the phonons' mean energy, and far softer ones the atoms' motion, so that Huang–Rhys factor can't be trusted. This isn't the light of a transition within Cu's own d or f shells, which wasn't calculated. In our tests in GaN, this method's emission peaks were 0.15 to 0.9 eV too low.", "With the Fermi level at the valence-band top, the formation energy is 1.58 eV at a charge of +3. By these runs that charge is never stable, and in a larger cell the defect may not keep it.", "With the Fermi level less than 0.46 eV above the valence-band top its energy is below zero, so it would form until it had pushed the Fermi level back.", "At a charge of +2, where it isn't stable, the last carriers may be the band's own, which only so small a cell holds near the defect. Each charge's spin was chosen at a k-point that splits degenerate levels, and in PBEsol unless another came close there, so a higher one may be the true one. Only its likeliest places were calculated, so a lower one may have been missed. Only the nearest neighbours are listed, so longer bonds may be left out. HSE06 often makes so wide a gap too narrow, by a few tenths of an eV or, in the widest, by over 2 eV, so levels may lie further from one edge or both than is given, and one just inside the true gap may be missed. The edges' error also passes into the formation energies of charged states, and of those with a shallow or localised carrier."]}, "run_times": {"this_property": ["Our DFT code, r²SCAN single point (18 atoms, 3×3×3 k-mesh): 7 s on 4 vCPUs (AMD EPYC).", "Our DFT code, HSE06 single point (18 atoms, 16 k-points): 36 s on 16 vCPUs (AMD EPYC).", "Our DFT code, r²SCAN single point with band energies (18 atoms, 75 k-points, bands at 4 k-points): 10 s on 4 vCPUs (AMD EPYC).", "Our DFT code, r²SCAN DFPT Γ-point phonons, permittivity and Born charges with their ground state (18 atoms, 3×3×3 k-mesh, further k-points of its own for the field's response): 28 s on 16 vCPUs (AMD EPYC).", "pydefect, finite-size charge corrections, 18 runs: 2 to 3 s each on 4 vCPUs, summing to 42 s.", "Its runs, timed or not, include those on the perfect crystal, and any on an element, but not those behind its hull of competing phases."]}}